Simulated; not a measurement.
{"formula": "BaNiO2", "space_group": "Cmcm", "property": "surface energy and band edges", "of": {"face": "(1 1 0)", "termination": "Ba, with O at 0.22 Å beneath it as cut"}, "method": {"name": "r²SCAN+U (U = 2.4 eV on Ni) on a slab, with HSE06 for the band edges that are marked so", "program": "dft", "known_error": "In our tests on ten faces, ionisation energies were on average 0.4 eV off in HSE06 and 0.8 in r²SCAN, and up to 1.1 and 1.7 too low (MgO), and seven faces' affinities 0.3 and 0.4 eV off on average, and up to 0.9 and 1.2; the surface energy is untested. No slab in those tests had a U."}, "notes": ["The cut breaks 23.3 Ba–O (2.70 to 2.95 Å) bonds per nm², for the two new faces together.", "With a U, the d or f electrons at a face may have several states, and no other was sought.", "The slab is bare and stoichiometric. A learned potential (PET-OMat) chose its cut and starting positions, from which r²SCAN+U relaxed it, with its middle held. A reconstruction may have been missed.", "The remaining notes are on the crystal's structure and ground state.", "In a compound of low-spin Fe, Co or Ni without moments, the gap in r²SCAN+U can be too wide as well as too narrow."], "caution": "Some of these results are doubtful; see the notes after them.", "structure": {"cell": {"a": 5.73, "b": 9.231, "c": 4.749}, "sites": [["Ba", "4c", 0, 0.3456, 0.25], ["Ni", "4a", 0, 0, 0], ["O", "8g", 0.2196, 0.0804, 0.25]], "relaxed_in": "r²SCAN+U (U = 2.4 eV on Ni)", "starting_structure": "a calculated one from the Materials Project", "slab": {"atoms": 40, "thickness_A": 24.3, "surface_cell": {"a": 4.75, "b": 5.43, "gamma": 90.0}}}, "values": {"surface_energy_J_per_m2": 0.76, "ionisation_energy_eV": 2.28, "electron_affinity_eV": 0.57, "ionisation_energy_hse06_eV": 2.92, "electron_affinity_hse06_eV": 0.24, "tensile_surface_stress_averaged_over_directions_N_per_m": 1.4, "outer_atoms_move_out_from_slab_middle_A": {"Ba": -0.19}}, "ground_state": {"method": "r²SCAN+U", "program": "dft", "energy_above_hull_meV_per_atom": 22, "magnetic_order": "none"}, "notes_on_the_results": {"notes": ["The band edges in HSE06 rest on its gap for the crystal, of 2.68 eV. If this gap lies between the filled and the empty d levels of Ni, HSE06 may overstate it, since in pyrite it sets such levels over 1 eV farther apart than GW does (Zhang and Jiang, 2021, Front. Chem. 9, 747972)."]}, "run_times": {"this_property": ["The learned potential PET-OMat, first guess at the structure, which DFT may not use (8 atoms): 8 s on 4 vCPUs (Intel Xeon).", "The learned potential PET-OMat, screening and relaxations of candidate slabs, 3 runs (at most 128 atoms): from 36 s (1 face) to 3.9 min (12 faces) on 16 vCPUs (AMD EPYC), summing to 5.8 min.", "r²SCAN+U relaxation in a fixed cell, 6 runs (cell with vacuum): from 30 s (24 atoms, 12 k-points, 5 steps) to 19 min (96 atoms, 6 k-points, 6 steps) on 16 vCPUs, summing to 43 min.", "r²SCAN+U single point, 7 runs: from 5 s (8 atoms, 100 k-points) to 32 s (24 atoms, 9 k-points, cell with vacuum) on 4 vCPUs, summing to 2.5 min.", "r²SCAN+U single point, 6 runs (cell with vacuum): from 27 s (40 atoms, 20 k-points) to 7.6 min (96 atoms, 6 k-points) on 16 vCPUs, summing to 17 min.", "r²SCAN+U single point with band energies, 2 runs (40 atoms, 20 k-points, bands at 28 k-points, cell with vacuum): 42 to 82 s each on 16 vCPUs.", "r²SCAN+U single point with band energies, 2 runs (8 atoms, bands at 1 k-point): 5 s (105 k-points) and 5 s (64 k-points) on 4 vCPUs (AMD EPYC).", "r²SCAN+U single point with band energies (96 atoms, 6 k-points, bands at 17 k-points, cell with vacuum): 9.8 min on 32 vCPUs (Intel Xeon).", "HSE06 single point with band energies (8 atoms, 105 k-points, bands at 4 k-points): 47 s on 16 vCPUs (Intel Xeon).", "HSE06 single point, 3 runs (cell with vacuum): from 2.3 min (24 atoms, 9 k-points) to 72 min (64 atoms, 4 k-points) on 16 vCPUs, summing to 79 min.", "Together these used 45 vCPU-hours.", "These runs were for 3 cuts of its faces together."]}}